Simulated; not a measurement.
{"formula": "RbCeFeS3", "space_group": "Cmcm", "property": "relaxed structure and formation energy", "method": {"name": "r²SCAN+rVV10", "program": "dft", "known_error": "On compounds with a large volume per atom in our tests, it missed measured formation enthalpies by 0.06 eV per atom and volumes by 1.7% on average. Its competing phases and elements may have used any of our builds. Put on one zero, their energies agreed within 0.13 meV per atom in nine of ten, but about one magnetic run in fifty ended in another state."}, "notes": ["A learned potential took the relaxation's first steps, and DFT finished it. No distortion of lower symmetry was looked for, except any that an order of spins or orbitals brings, so the crystal may be unstable against one.", "The hull is built from a list of measured and predicted phases of these elements, in the same method. Most of those were relaxed by a learned potential and then loosely by DFT, which in a few left the potential's cell as it was.", "In our tests the cohesive energies of 22 transition metals missed by 0.4 eV per atom on average, and a compound carries its elements' errors in proportion.", "A label such as S1 counts that element's sites, in the structure's order.", "Our list of phases has no other structure of this formula, so none was compared.", "r²SCAN leaves the 4f electron of trivalent Ce at the Fermi level, which can make an insulator a metal. A partly filled 4f shell has several states in r²SCAN, and a calculation can end in one that is up to 0.1 eV per atom above the lowest.", "r²SCAN+rVV10 can give a metal moments that are too large, or that the real one lacks, and can choose the wrong order.", "The moment on Ce is the spin alone, without the orbital moment, which opposes the spin and is usually larger.", "r²SCAN puts the magnetic metals Cr, Fe and Co too low in energy beside many of their compounds, so this crystal's energy above the hull may be too high."], "caution": "Some of these results are doubtful; see the notes after them.", "structure": {"cell": {"a": 4.077, "b": 14.506, "c": 10.672}, "sites": [["Rb", "4c", 0, 0.2588, 0.25], ["Ce", "4a", 0, 0, 0], ["Fe", "4c", 0, 0.5308, 0.25], ["S", "4c", 0, 0.942, 0.25], ["S", "8f", 0, 0.3782, 0.5726]], "relaxed_in": "r²SCAN+rVV10", "before_relaxation": {"source": "a calculated one from the Alexandria database", "space_group": "Cmcm", "cell": {"a": 4.062, "b": 14.771, "c": 10.611}, "sites": [["Rb", "4c", 0, 0.2593, 0.25], ["Ce", "4a", 0, 0, 0], ["Fe", "4c", 0, 0.5303, 0.25], ["S", "4c", 0, 0.9446, 0.25], ["S", "8f", 0, 0.3824, 0.5713]]}}, "values": {"formation_energy_eV_per_atom": -1.579, "energy_above_hull_meV_per_atom": 44, "cohesive_energy_eV_per_atom": 4.8, "band_gap_eV": 0.0, "states_at_fermi_level_per_eV_per_atom": 0.19, "unenhanced_sommerfeld_coefficient_mJ_per_K2_per_mol_of_atoms": 0.46, "density_g_per_cm3": 3.97, "volume_Å3_per_atom": 26.3, "magnetic_order": "ferrimagnetic", "kind_of_order_is_decided_in_this_method": false, "net_moment_μB_per_formula_unit": 3.0, "dimensions_of_bonding": 3, "is_polar": false, "nearest_neighbours_Å": {"Fe–S": 2.31, "Ce–S": 2.8, "Rb–S": 3.35}, "neighbours": {"Rb": "8 S (2 at 3.35, 4 at 3.42 and 2 at 3.85 Å) [1 more S at 4.60 Å]", "Ce": "6 S (2 at 2.80 and 4 at 2.81 Å) and 4 Fe at 3.39 Å [CeS₆ octahedron, angles 86 to 94°]", "Fe": "4 S (2 at 2.31 and 2 at 2.41 Å) and 4 Ce at 3.39 Å [FeS₄ tetrahedron, angles 108 to 115°]", "S1": "2 Fe at 2.41 Å (115° apart), 2 Ce at 2.80 Å and 2 Rb at 3.35 Å", "S2": "1 Fe at 2.31 Å, 2 Ce at 2.81 Å and 3 Rb (2 at 3.42 and 1 at 3.85 Å)"}, "shortest_distances_of_other_pairs_Å": {"Rb–Fe": 3.89}, "lowest_mixture_of_other_formulas": [{"formula": "RbCeS2", "space_group": "R-3m", "share_of_atoms": 0.4, "formation_energy_eV_per_atom": -2.128, "structure_is_from": "the Materials Project"}, {"formula": "RbFe2S3", "space_group": "Cmcm", "share_of_atoms": 0.4, "formation_energy_eV_per_atom": -0.923, "structure_is_from": "the Materials Project"}, {"formula": "Ce2S3", "space_group": "Pnma", "share_of_atoms": 0.167, "formation_energy_eV_per_atom": -2.417, "structure_is_from": "the Materials Project"}, {"formula": "Fe", "share_of_atoms": 0.033}], "energy_above_that_mixture_meV_per_atom": 44}, "notes_on_the_results": {"notes": ["The states at the Fermi level are averaged over about 0.1 eV. Its bands overlap so little that this average may be what gives it most of them, so they and the Sommerfeld coefficient are only rough.", "Through its 6 S, Ce shares edges with 2 Ce and 4 Fe, and corners with 2 Ce (Ce–S–Ce 145°). Through its 4 S, Fe shares edges with 4 Ce, and corners with 2 Fe (Fe–S–Fe 115°). That count leaves out Rb.", "The formation energy is relative to bcc Rb, fcc Ce, ferromagnetic bcc Fe and orthorhombic S₈.", "The magnetic order is undecided, since the lowest states are too close to rank with confidence.", "Any gap is under 0.05 eV, as the valence and conduction bands touch or nearly do. They are at most 0.01 eV apart.", "Its bands, in r²SCAN+rVV10, touch or overlap only slightly, and that functional can close a real gap."]}, "run_times": {"relaxation_and_ground_state": ["The learned potential PET-OMat, first guess at the structure, which DFT may not use (12 atoms): 11 s on 4 vCPUs (AMD EPYC).", "r²SCAN+rVV10 single point (12 atoms, 48 k-points, spin-polarised): 8.6 min on 4 vCPUs (Intel Xeon).", "r²SCAN+rVV10 single point, 4 runs (spin-polarised, light settings): from 78 s (24 atoms, 80 k-points) to 6.3 min (12 atoms, 160 k-points) on 16 vCPUs (Intel Xeon), summing to 11 min.", "r²SCAN+rVV10 relaxation (12 atoms, 144 k-points, spin-polarised, 6 steps): 19 s on 16 vCPUs (AMD EPYC).", "r²SCAN+rVV10 single point (12 atoms, 160 k-points, light settings): 33 s on 4 vCPUs (Intel Xeon).", "r²SCAN+rVV10 single point, 9 runs (spin-polarised): from 13 s (24 atoms, 80 k-points, light settings) to 72 s (24 atoms, 96 k-points, light settings) on 16 vCPUs, summing to 5.3 min.", "r²SCAN+rVV10 single point with band energies, 4 runs (12 atoms, 288 k-points, spin-polarised): from 12 s (bands at 18 k-points) to 51 s (bands at 153 k-points) on 16 vCPUs, summing to 2.1 min.", "Together these used 5.7 vCPU-hours."]}}